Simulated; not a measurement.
{"formula": "MgZnO2", "space_group": "Pna2_1", "property": "relaxed structure and formation energy", "method": {"name": "r²SCAN", "program": "dft", "known_error": "On oxides and halides in our tests, it missed measured formation enthalpies by 0.07 eV per atom and volumes by 1% on average. Its competing phases and elements may have used any of our builds. Put on one zero, their energies agreed within 0.13 meV per atom in nine of ten, but about one magnetic run in fifty ended in another state."}, "notes": ["A learned potential took the relaxation's first steps, and DFT finished it. No distortion of lower symmetry was looked for, except any that an order of spins or orbitals brings, so the crystal may be unstable against one.", "The hull is built from a list of measured and predicted phases of these elements, in the same method. Most of those were relaxed by a learned potential and then loosely by DFT, which in a few left the potential's cell as it was.", "A label such as O1 counts that element's sites, in the structure's order.", "The formation energy is relative to hcp Mg, hcp Zn and O₂ molecules.", "The gap in r²SCAN is typically 20 to 30% too narrow, by our tests."], "values": {"formation_energy_eV_per_atom": -2.253, "energy_above_hull_meV_per_atom": 52, "cohesive_energy_eV_per_atom": 4.47, "band_gap_eV": 2.72, "gap_is_direct": true, "least_direct_gap_eV": 2.72, "density_g_per_cm3": 4.28, "volume_Å3_per_atom": 11.81, "magnetic_order": "none", "dimensions_of_bonding": 3, "is_polar": true, "nearest_neighbours_Å": {"Mg–O": 1.96, "Zn–O": 1.97}, "neighbours": {"Mg": "4 O (2 at 1.96, 1 at 1.97 and 1 at 1.98 Å) [MgO₄ tetrahedron]", "Zn": "4 O (1 at 1.97, 2 at 1.98 and 1 at 1.99 Å) [ZnO₄ tetrahedron]", "O1": "2 Mg at 1.97 and 1.98 Å and 2 Zn at 1.98 Å", "O2": "2 Mg at 1.96 Å and 2 Zn at 1.97 and 1.99 Å"}, "shortest_distances_of_other_pairs_Å": {"Mg–Zn": 3.18, "Zn–Zn": 3.19, "Mg–Mg": 3.2}, "lowest_mixture_of_other_formulas": [{"formula": "MgO", "space_group": "Fm-3m", "share_of_atoms": 0.5, "formation_energy_eV_per_atom": -2.973, "structure_is_from": "the Materials Project"}, {"formula": "ZnO", "space_group": "P6_3mc", "share_of_atoms": 0.5, "formation_energy_eV_per_atom": -1.636, "structure_is_from": "the Materials Project"}], "energy_above_that_mixture_meV_per_atom": 52}, "measured": ["Measured on Mg0.5Zn0.5O (alloy): band gap 4.5 eV (film, metastable solid solution).", "Measured on MgZnO2 (alloy, P63mc): band gap 4.5 eV (film)."], "structure": {"cell": {"a": 5.644, "b": 6.494, "c": 5.154}, "sites": [["Mg", "4a", 0.0863, 0.1249, 0], ["Zn", "4a", 0.0825, 0.6251, -0.0002], ["O", "4a", 0.083, 0.1232, 0.6164], ["O", "4a", 0.0825, 0.6267, 0.6142]], "relaxed_in": "r²SCAN", "before_relaxation": {"source": "a calculated one from the Alexandria database", "space_group": "Pna2_1", "cell": {"a": 5.72, "b": 6.576, "c": 5.24}, "sites": [["Mg", "4a", 0.087, 0.1249, 0], ["Zn", "4a", 0.0829, 0.6252, 0.0001], ["O", "4a", 0.0823, 0.1224, 0.6183], ["O", "4a", 0.0826, 0.6275, 0.615]]}}, "notes_on_the_results": {"notes": ["Through its 4 O, Mg shares corners with 4 Mg (Mg–O–Mg 108 to 112°) and 8 Zn. Through its 4 O, Zn shares corners with 8 Mg and 4 Zn (Zn–O–Zn 107 to 111°).", "Another structure of this formula, one from the Materials Project in space group R-3m, lies 1 meV per atom below the crystal, which counts as a tie, and its volume is about 19% smaller.", "No moments survive from a start with parallel spins.", "The band gap is direct, at Γ."]}, "run_times": {"relaxation_and_ground_state": ["The learned potential PET-MAD, first guess at the structure, which DFT may not use (16 atoms): 10 s on 4 vCPUs (Intel Xeon).", "r²SCAN single point, 2 runs (16 atoms): 18 s (48 k-points, spin-polarised) and 20 s (200 k-points) on 4 vCPUs (AMD EPYC).", "r²SCAN relaxation (16 atoms, 48 k-points, 5 steps): 15 s on 4 vCPUs (AMD EPYC).", "r²SCAN single point with band energies, 2 runs (16 atoms, 48 k-points): 12 s (bands at 4 k-points) and 15 s (bands at 63 k-points) on 4 vCPUs (AMD EPYC).", "Together these used 6.0 vCPU-minutes."]}}